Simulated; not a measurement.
{"formula": "SrAuSi3", "space_group": "I4mm", "property": "relaxed structure and ground state", "method": {"name": "rVV10", "program": "VASP 6.6.1", "in_general": "The crystal is relaxed with density functional theory in VASP, a plane-wave PAW code, using rVV10, a nonlocal van der Waals functional, with spin. DFT starts from a learned potential's guess (PET-MAD or PET-OMat) where that lies near the starting structure, and from the starting structure too where the guess goes far. A few collinear magnetic orders are tried wherever a moment survives, and the relaxation keeps the starting symmetry unless such an order lowers it. All this is at 0 K, for perfectly ordered crystals, without zero-point energy, spin–orbit coupling or a Hubbard U. VASP gives the energies, forces and stresses, and our own optimiser moves the atoms and the cell, with the stress corrected for the finite cutoff."}, "structure": {"cell": {"a": 4.497, "c": 9.982}, "sites": [["Sr", "2a", 0, 0, 0], ["Au", "2a", 0, 0, 0.3685], ["Si", "2a", 0, 0, 0.6244], ["Si", "4b", 0, 0.5, 0.2433]], "relaxed_in": "rVV10", "starting_structure": "a calculated one from the Materials Project", "before_relaxation": {"space_group": "I4mm", "cell": {"a": 4.428, "c": 9.91}, "sites": [["Sr", "2a", 0, 0, 0], ["Au", "2a", 0, 0, 0.3658], ["Si", "2a", 0, 0, 0.6205], ["Si", "4b", 0, 0.5, 0.2432]]}}, "values": {"volume_Å3_per_atom": 20.19, "density_g_per_cm3": 6.07, "formation_energy_eV_per_atom": -0.291, "band_gap_eV": 0.0, "magnetic_order": "none"}, "notes_on_the_results": {"notes": ["Relaxed SrAuSi₃: space group I4mm, 5 atoms in the primitive cell, 20.19 Å³ per atom, 6.07 g/cm³", "Neighbours: Sr has 12 Si (4 at 3.31 and 8 at 3.41 Å) and 4 Au at 3.44 Å [1 more Si at 3.75 Å]. Au has 5 Si (1 at 2.55 and 4 at 2.57 Å) and 4 Sr at 3.44 Å. Si1 has 4 Si at 2.54 Å, 1 Au at 2.55 Å and 4 Sr at 3.41 Å [1 more Sr at 3.75 Å]. Si2 has 2 Si at 2.54 Å, 2 Au at 2.57 Å and 4 Sr (2 at 3.31 and 2 at 3.41 Å) [4 more Si at 3.18 Å].", "Formation energy: −0.291 eV per atom, from fcc Sr (space group Fm-3m), fcc Au (space group Fm-3m) and Si (space group Fd-3m).", "Magnetism: no moments survive from a start with parallel spins.", "Band gap (rVV10): none, so it is a metal. The density of states at the Fermi level, averaged over about 0.1 eV, is 0.26 per eV per atom."]}, "run_times": {"this_calculation": ["VASP, rVV10 single point, 2 runs (5 atoms): 41 s (75 k-points, spin-polarised, light settings) and 60 s (512 k-points) on 16 vCPUs.", "The learned potential PET-OMat, finite-difference Hessian to precondition DFT's relaxation, 2 runs (5 atoms): 11 to 12 s each on 4 vCPUs (AMD EPYC).", "VASP, rVV10 relaxation, 2 runs (5 atoms): 60 s (200 k-points, 3 steps) and 1.8 min (512 k-points, 4 steps) on 16 vCPUs.", "VASP, rVV10 single point with band energies (5 atoms, 432 k-points, bands at 114 k-points): 64 s on 16 vCPUs (AMD EPYC).", "Together these used 91 vCPU-minutes."]}}